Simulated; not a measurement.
{"formula": "BaH2TeO2F4", "space_group": "Pmn2_1", "property": "infrared spectrum", "method": {"name": "r²SCAN, from the harmonic vibrations at Γ and the Born charges", "program": "dft", "known_error": "In our tests of r²SCAN on 200 measured infrared and Raman lines of 41 crystals, half of the frequencies were within 1.6% and nine in ten within 7%, soft ones worst, but no intensity was compared with a measurement."}, "notes": ["By symmetry, the optical modes are 13A2, seen in Raman spectra alone; and 16A1 + 12B1 + 16B2, seen in both Raman and infrared spectra.", "Only a few kinds of bond are examined in naming a mode's motion, so it may also stretch others.", "The lines are at their harmonic, transverse frequencies. Stability away from Γ wasn't calculated. Intensities are areas, averaged over directions and for a mole of the formula as it's written. A relative one has the largest as 100, and is null where symmetry forbids the line. Brackets give the direction of the field that is absorbed. Only the main shares of the kinetic energy are given.", "Harmonic stretches of bonds to H lie several per cent above the real ones.", "The values leave out spin–orbit coupling.", "The remaining notes are on the crystal's structure and ground state.", "The gap in r²SCAN is typically 20 to 30% too narrow, by our tests.", "With spin–orbit coupling a gap in r²SCAN is usually too narrow, so it needn't be nearer the real one than the gap without."], "caution": "The crystal's structure or ground state is in some doubt; see the notes after the results.", "structure": {"cell": {"a": 8.236, "b": 7.057, "c": 4.697}, "sites": [["Ba", "2a", 0, -0.1439, 0], ["H", "4b", 0.2075, 0.4564, -0.0607], ["Te", "2a", 0, 0.3604, 0.3103], ["O", "4b", 0.1695, 0.5139, 0.1167], ["F", "2a", 0, 0.2376, -0.0657], ["F", "2a", 0, 0.6922, 0.5092], ["F", "4b", 0.1699, 0.1314, 0.3455]], "relaxed_in": "r²SCAN", "starting_structure": "a calculated one from the Open Quantum Materials Database"}, "values": {"infrared_active_lines": 44, "strongest_line_cm-1": 3468, "its_intensity_km_per_mol": 1450, "total_intensity_km_per_mol": 5697, "highest_polar_longitudinal_frequency_cm-1": 3545, "lines": [{"frequency_cm-1": 55, "symmetry": "A1 (∥ c)", "relative_intensity": 0, "raman_active": true, "kinetic_energy": "Ba 47%, Te 36%"}, {"frequency_cm-1": 60, "symmetry": "A2", "relative_intensity": null, "raman_active": true, "kinetic_energy": "Ba 46%, F 28%, Te 16%"}, {"frequency_cm-1": 63, "symmetry": "B2 (∥ b)", "relative_intensity": 0, "raman_active": true, "kinetic_energy": "Ba 92%"}, {"frequency_cm-1": 71, "symmetry": "A1 (∥ c)", "relative_intensity": 1, "raman_active": true, "kinetic_energy": "Ba 54%, Te 24%, F 20%"}, {"frequency_cm-1": 74, "symmetry": "B1 (∥ a)", "relative_intensity": 2, "raman_active": true, "kinetic_energy": "Ba 50%, Te 23%, F 21%"}, {"frequency_cm-1": 77, "symmetry": "B2 (∥ b)", "relative_intensity": 0, "raman_active": true, "kinetic_energy": "Te 62%, F 34%", "motion": "shifts H₂TeO₂F₃ groups"}, {"frequency_cm-1": 87, "symmetry": "A2", "relative_intensity": null, "raman_active": true, "kinetic_energy": "Ba 40%, F 39%, O 15%"}, {"frequency_cm-1": 100, "symmetry": "A2", "relative_intensity": null, "raman_active": true, "kinetic_energy": "F 44%, Te 44%", "motion": "shifts H₂TeO₂F₃ groups"}, {"frequency_cm-1": 108, "symmetry": "B1 (∥ a)", "relative_intensity": 0, "raman_active": true, "kinetic_energy": "F 84%", "motion": "turns H₂TeO₂F₃ groups"}, {"frequency_cm-1": 118, "symmetry": "A1 (∥ c)", "relative_intensity": 0, "raman_active": true, "kinetic_energy": "F 87%"}, {"frequency_cm-1": 127, "symmetry": "A2", "relative_intensity": null, "raman_active": true, "kinetic_energy": "F 84%"}, {"frequency_cm-1": 128, "symmetry": "B1 (∥ a)", "relative_intensity": 0, "raman_active": true, "kinetic_energy": "F 74%, O 22%", "motion": "turns H₂TeO₂F₃ groups"}, {"frequency_cm-1": 134, "symmetry": "B2 (∥ b)", "relative_intensity": 27, "raman_active": true, "kinetic_energy": "F 67%, Ba 31%"}, {"frequency_cm-1": 143, "symmetry": "A1 (∥ c)", "relative_intensity": 0, "raman_active": true, "kinetic_energy": "F 43%, Te 26%, Ba 16%"}, {"frequency_cm-1": 151, "symmetry": "A1 (∥ c)", "relative_intensity": 0, "raman_active": true, "kinetic_energy": "F 49%, Ba 30%"}, {"frequency_cm-1": 158, "symmetry": "B2 (∥ b)", "relative_intensity": 0, "raman_active": true, "kinetic_energy": "F 33%, Ba 31%, Te 29%"}, {"frequency_cm-1": 159, "symmetry": "B1 (∥ a)", "relative_intensity": 8, "raman_active": true, "kinetic_energy": "F 86%"}, {"frequency_cm-1": 159, "symmetry": "A2", "relative_intensity": null, "raman_active": true, "kinetic_energy": "F 94%"}, {"frequency_cm-1": 178, "symmetry": "B2 (∥ b)", "relative_intensity": 4, "raman_active": true, "kinetic_energy": "F 66%, Te 24%", "motion": "turns H₂TeO₂F₃ groups"}, {"frequency_cm-1": 198, "symmetry": "B1 (∥ a)", "relative_intensity": 2, "raman_active": true, "kinetic_energy": "O 64%, F 23%", "motion": "bends H₂TeO₂F₃ groups"}, {"frequency_cm-1": 202, "symmetry": "A2", "relative_intensity": null, "raman_active": true, "kinetic_energy": "O 71%, F 24%", "motion": "bends H₂TeO₂F₃ groups"}, {"frequency_cm-1": 205, "symmetry": "A1 (∥ c)", "relative_intensity": 0, "raman_active": true, "kinetic_energy": "F 83%", "motion": "bends H₂TeO₂F₃ groups"}, {"frequency_cm-1": 215, "symmetry": "B2 (∥ b)", "relative_intensity": 0, "raman_active": true, "kinetic_energy": "F 81%", "motion": "bends H₂TeO₂F₃ groups"}, {"frequency_cm-1": 233, "symmetry": "A1 (∥ c)", "relative_intensity": 21, "raman_active": true, "kinetic_energy": "F 74%"}, {"frequency_cm-1": 235, "symmetry": "B2 (∥ b)", "relative_intensity": 7, "raman_active": true, "kinetic_energy": "F 80%"}, {"frequency_cm-1": 249, "symmetry": "A2", "relative_intensity": null, "raman_active": true, "kinetic_energy": "F 56%, O 39%", "motion": "bends H₂TeO₂F₃ groups"}, {"frequency_cm-1": 251, "symmetry": "B1 (∥ a)", "relative_intensity": 16, "raman_active": true, "kinetic_energy": "F 72%, Te 16%", "motion": "bends H₂TeO₂F₃ groups"}, {"frequency_cm-1": 280, "symmetry": "A1 (∥ c)", "relative_intensity": 3, "raman_active": true, "kinetic_energy": "F 47%, O 37%", "motion": "bends H₂TeO₂F₃ groups"}, {"frequency_cm-1": 291, "symmetry": "B1 (∥ a)", "relative_intensity": 16, "raman_active": true, "kinetic_energy": "F 86%", "motion": "stretches Te–F antisymmetrically"}, {"frequency_cm-1": 292, "symmetry": "B2 (∥ b)", "relative_intensity": 5, "raman_active": true, "kinetic_energy": "F 51%, O 44%"}, {"frequency_cm-1": 317, "symmetry": "B2 (∥ b)", "relative_intensity": 9, "raman_active": true, "kinetic_energy": "F 65%, Te 18%", "motion": "bends H₂TeO₂F₃ groups"}, {"frequency_cm-1": 332, "symmetry": "A1 (∥ c)", "relative_intensity": 3, "raman_active": true, "kinetic_energy": "O 73%, F 18%", "motion": "bends H₂TeO₂F₃ groups"}, {"frequency_cm-1": 342, "symmetry": "B2 (∥ b)", "relative_intensity": 2, "raman_active": true, "kinetic_energy": "F 67%, O 27%"}, {"frequency_cm-1": 344, "symmetry": "A2", "relative_intensity": null, "raman_active": true, "kinetic_energy": "F 85%", "motion": "stretches Te–F antisymmetrically"}, {"frequency_cm-1": 352, "symmetry": "A2", "relative_intensity": null, "raman_active": true, "kinetic_energy": "O 49%, F 43%", "motion": "bends H₂TeO₂F₃ groups"}, {"frequency_cm-1": 359, "symmetry": "A1 (∥ c)", "relative_intensity": 2, "raman_active": true, "kinetic_energy": "F 77%", "motion": "bends H₂TeO₂F₃ groups"}, {"frequency_cm-1": 375, "symmetry": "B1 (∥ a)", "relative_intensity": 3, "raman_active": true, "kinetic_energy": "O 64%, F 31%", "motion": "bends H₂TeO₂F₃ groups"}, {"frequency_cm-1": 386, "symmetry": "A1 (∥ c)", "relative_intensity": 0, "raman_active": true, "kinetic_energy": "F 79%", "motion": "stretches Te–F"}, {"frequency_cm-1": 406, "symmetry": "B2 (∥ b)", "relative_intensity": 0, "raman_active": true, "kinetic_energy": "O 50%, F 41%", "motion": "bends H₂TeO₂F₃ groups"}, {"frequency_cm-1": 483, "symmetry": "A1 (∥ c)", "relative_intensity": 5, "raman_active": true, "kinetic_energy": "F 74%", "motion": "stretches Te–F"}, {"frequency_cm-1": 492, "symmetry": "B2 (∥ b)", "relative_intensity": 6, "raman_active": true, "kinetic_energy": "F 83%", "motion": "stretches Te–F"}, {"frequency_cm-1": 528, "symmetry": "A2", "relative_intensity": null, "raman_active": true, "kinetic_energy": "H 53%, O 35%", "motion": "bends H₂TeO₂F₃ groups"}, {"frequency_cm-1": 547, "symmetry": "B1 (∥ a)", "relative_intensity": 11, "raman_active": true, "kinetic_energy": "O 90%", "motion": "stretches Te–O antisymmetrically"}, {"frequency_cm-1": 547, "symmetry": "A1 (∥ c)", "relative_intensity": 0, "raman_active": true, "kinetic_energy": "O 45%, H 31%, F 18%"}, {"frequency_cm-1": 590, "symmetry": "A2", "relative_intensity": null, "raman_active": true, "kinetic_energy": "O 51%, H 45%"}, {"frequency_cm-1": 608, "symmetry": "B2 (∥ b)", "relative_intensity": 6, "raman_active": true, "kinetic_energy": "O 84%", "motion": "stretches Te–O symmetrically"}, {"frequency_cm-1": 614, "symmetry": "A1 (∥ c)", "relative_intensity": 12, "raman_active": true, "kinetic_energy": "H 61%, O 35%", "motion": "bends H₂TeO₂F₃ groups"}, {"frequency_cm-1": 696, "symmetry": "B1 (∥ a)", "relative_intensity": 7, "raman_active": true, "kinetic_energy": "H 86%", "motion": "bends H₂TeO₂F₃ groups"}, {"frequency_cm-1": 721, "symmetry": "B2 (∥ b)", "relative_intensity": 6, "raman_active": true, "kinetic_energy": "H 88%", "motion": "bends H₂TeO₂F₃ groups"}, {"frequency_cm-1": 1003, "symmetry": "A2", "relative_intensity": null, "raman_active": true, "kinetic_energy": "H 94%", "motion": "bends H₂TeO₂F₃ groups"}, {"frequency_cm-1": 1027, "symmetry": "A1 (∥ c)", "relative_intensity": 8, "raman_active": true, "kinetic_energy": "H 93%", "motion": "bends H₂TeO₂F₃ groups"}, {"frequency_cm-1": 1106, "symmetry": "B1 (∥ a)", "relative_intensity": 26, "raman_active": true, "kinetic_energy": "H 96%", "motion": "bends H₂TeO₂F₃ groups"}, {"frequency_cm-1": 1149, "symmetry": "B2 (∥ b)", "relative_intensity": 4, "raman_active": true, "kinetic_energy": "H 94%", "motion": "bends H₂TeO₂F₃ groups"}, {"frequency_cm-1": 3468, "symmetry": "A2", "relative_intensity": null, "raman_active": true, "kinetic_energy": "H 94%", "motion": "stretches O–H"}, {"frequency_cm-1": 3468, "symmetry": "A1 (∥ c)", "relative_intensity": 100, "raman_active": true, "kinetic_energy": "H 94%", "motion": "stretches O–H"}, {"frequency_cm-1": 3523, "symmetry": "B1 (∥ a)", "relative_intensity": 64, "raman_active": true, "kinetic_energy": "H 94%", "motion": "stretches O–H"}, {"frequency_cm-1": 3545, "symmetry": "B2 (∥ b)", "relative_intensity": 0, "raman_active": true, "kinetic_energy": "H 94%", "motion": "stretches O–H"}]}, "ground_state": {"method": "r²SCAN", "program": "dft", "energy_above_hull_meV_per_atom": 38, "magnetic_order": "none"}, "notes_on_the_results": {"notes": ["The Born charges, as means over directions and each element's atoms, are 2.71 for Ba, 0.54 for H, 4.40 for Te, −1.50 for O and −1.30 for F. A line's dipole needn't follow from the mean Born charges, since their principal values run from 0.17 to 1.12 for H, from 3.46 to 4.99 for Te, from −2.47 to −0.87 for O and from −2.34 to −0.65 for F.", "The remaining notes are on the crystal's structure and ground state.", "The crystal's relaxation moved far from the starting structure."]}, "run_times": {"this_property": ["r²SCAN DFPT Γ-point phonons, permittivity and Born charges with their ground state (20 atoms, 54 k-points, further k-points of its own for the field's response): 50 s on 16 vCPUs (AMD EPYC)."]}}